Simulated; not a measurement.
{"title": "CF₄ breaking its C–F bond, on bare α-Al₂O₃(0001)", "sort": "an etchant's dissociation", "process": "chemical etching, by neutral molecules or atoms in a vacuum, with no ions, light or solvent", "equation": "the surface + CF₄(g) → CF₂ (on 1 O) + 2 F (each on 1 Al), with the surface's O118–Al134 formed, and O113–Al134 parted", "notation": "A star marks an atom that is bound to the rest of the solid, a dot a dangling bond, and (g) one molecule or atom in the gas.", "surface": "bare α-Al₂O₃(0001).", "molecules": ["CF₄, carbon tetrafluoride"], "series": [{"series": "A molecule breaks one of its bonds on a bare surface (the surface: bare α-Al₂O₃(0001))", "what_changes": "the etchant", "here": "CF₄"}, {"series": "A molecule breaks one of its bonds on a bare surface (the etchant: CF₄)", "what_changes": "the surface and its site", "here": "bare α-Al₂O₃(0001)"}], "method": {"slab": "The slab was cut from the bulk crystal, with 4 Al–O₃–Al layers, of which the lowest is held. Its back is bare and relaxed. For this record DFT relaxed all but the 35 held atoms of the slab's 140 (Al₅₆O₈₄), in a periodic cell of 12.58 by 12.58 Å at 120° (1.37 nm²) that is 25 Å high.", "dft": "Plane-wave PAW DFT, with a cutoff of 570 eV (around which the plane waves fade out), the Γ point alone, Gaussian smearing of 0.01 eV and a dipole correction. Each gas is one molecule in a box, at the same cutoff. Structures were converged on r²SCAN+rVV10's own forces, to 0.03 eV/Å unless a doubt says otherwise, by our optimiser, in which a learned potential only chooses the next point. Each energy is then a single point with a search for lower electronic states, magnetic ones included. The values in HSE06-D3(BJ), rev-vdW-DF2 and RPBE are such single points on r²SCAN+rVV10's structures, and not those methods' own minima or saddles. RPBE has no dispersion term, so can put a state that dispersion binds, as it does a large adsorbed molecule, far too high.", "search": "Paths were searched with the potential PET-MAD (PET-MAD-S 1.6, learned from r²SCAN without spin), with D3(BJ) added. From 2 choices of reacting atoms it relaxed 96 poses with the bonds half made, tried to climb from 2 of them to saddles, and drove the bonds from 10 other starts, and found 10 paths, repeats included. 5 of the lowest paths were then tried in DFT. The record gives one that runs downhill from the gas if there is one, and otherwise the lowest, preferring those without side reactions. Each saddle has a negative curvature in DFT, and was followed down on both sides. A lower path, or another reaction altogether, may exist. Any barrier between the gas and the path's start wasn't searched for in DFT. Beside those counts, a second search from 22 new starts, with another learned potential, offered DFT two further paths. The lowest product was sought from poses of the whole gas, and then by 615 relaxations in another learned potential, with the fragments set down at random sites or as in like cases' products. DFT relaxed 5 of the forms that those searches gave. The times that are listed leave out those searches' runs on the potentials.", "zero_point_terms": "They are harmonic, from the vibrations of 11 atoms at and around the reacting bonds, with all the others held.", "warnings": "The optimiser's points go through the program's interface for dynamics, which can warn of a trajectory's energy whenever the search jumps to an unrelated structure. A real change of electronic state at a given structure shows against its single point, and is then listed as a doubt."}, "known_errors": ["This sort of step hasn't been checked against measurements. Where 17 saddles from the same search were set against experiments, mostly for small molecules on silicon and metals, r²SCAN+rVV10's energy from the gas was off by 0.38 eV on average (70% of their mean size), and too low in 16.", "In a random 44 steps with a whole barrier, a harder search from another seed moved that by a mean 0.04 eV (3%), and lowered no highest saddle by over 0.05 eV, but in two it found only a barrier 0.3 or 0.5 eV (5 or 48%) higher. Of eight with a partial or stray path, it lowered one by 1.05 eV (75% of those barriers' mean). Of 11 with no barrier, it gave a saddle in one. ", "Energies are electronic ones, extrapolated to no smearing, with no zero-point, thermal or entropy terms and no spin–orbit coupling. They hold for this slab and coverage, and the slab's size wasn't varied for this case.", "The usual search tries only some starts, at nearby pairs of sites, so for a dissociation it can miss a much easier route, such as an attack from another side or by a farther atom."], "doubts": ["Some of these results are doubtful; see the notes after them."], "reacting_bonds": {"mechanism_searched": "One C–F bond parts. The halves were drawn towards open atoms of the surface, but are free to end anywhere, or to part further.", "site_and_mechanism": "with F drawn to Al and C to O", "bonds_to_break": ["F142–C141"], "pairs_that_the_search_drew_together": ["Al134–F142", "O113–C141"]}, "outcome": "One saddle was found on the path. The lowest product found with no other bond of the gas parted and the slab much as it was is CF₃ (on 1 Al and 1 O) + F (on 1 Al). DFT also met a lower product, in which the slab has rebuilt, with its atoms moving by up to 3.8 Å, for a reaction energy of -1.92 eV in r²SCAN+rVV10.", "values": [{"quantity": "barrier", "definition": "The energy of the saddle less that of the path's start.", "eV": {"r²SCAN+rVV10": 1.69, "HSE06-D3(BJ)": 1.9, "rev-vdW-DF2": 1.61, "RPBE": 1.73}, "agreement": "The slab's 3 methods with dispersion span 0.29 eV, or 17% of r²SCAN+rVV10's value.", "zero_point_term_to_add_eV": {"r²SCAN+rVV10": -0.03}}, {"quantity": "saddle's energy from the gas", "definition": "The energy of the saddle less that of the reactants apart. It's negative where the saddle lies below the gas's level.", "eV": {"r²SCAN+rVV10": 1.23, "HSE06-D3(BJ)": 1.56, "rev-vdW-DF2": 1.3, "RPBE": 1.86}, "agreement": "The slab's 3 methods with dispersion agree on the sign, and span 0.33 eV, or 27% of r²SCAN+rVV10's value. RPBE, without dispersion, has the same sign as r²SCAN+rVV10.", "zero_point_term_to_add_eV": {"r²SCAN+rVV10": 0.0}}, {"quantity": "reverse barrier", "definition": "The energy of the saddle less that of the path's end.", "eV": {"r²SCAN+rVV10": 3.75, "HSE06-D3(BJ)": 3.79, "rev-vdW-DF2": 3.73, "RPBE": 3.86}, "agreement": "The slab's 3 methods with dispersion span 0.06 eV, or 2% of r²SCAN+rVV10's value.", "zero_point_term_to_add_eV": {"r²SCAN+rVV10": 0.0}}, {"quantity": "largest rise", "definition": "Each method's own largest rise from one state to a later one, between the reactants and the products, among the states that it calculated. In r²SCAN+rVV10 it's from the path's start to the saddle.", "eV": {"r²SCAN+rVV10": 1.69, "HSE06-D3(BJ)": 1.9, "rev-vdW-DF2": 1.61, "RPBE": 1.86}, "agreement": "The slab's 3 methods with dispersion span 0.29 eV, or 17% of r²SCAN+rVV10's value.", "zero_point_term_to_add_eV": {"r²SCAN+rVV10": -0.03}}, {"quantity": "adsorption energy", "definition": "The energy of the path's start less that of the reactants apart. It's negative where the gas binds, before it reacts. Only places near the reacting sites were searched.", "eV": {"r²SCAN+rVV10": -0.45, "HSE06-D3(BJ)": -0.34, "rev-vdW-DF2": -0.31, "RPBE": 0.12}, "agreement": "The slab's 3 methods with dispersion agree on the sign, and span 0.14 eV, or 31% of r²SCAN+rVV10's value. RPBE, without dispersion, has the opposite sign to r²SCAN+rVV10.", "zero_point_term_to_add_eV": {"r²SCAN+rVV10": 0.03}}, {"quantity": "reaction energy", "definition": "The energy of the path's end less that of the reactants apart. It's negative where the step releases energy. The product is the minimum in which this path ends, and may not be the lowest.", "eV": {"r²SCAN+rVV10": -2.52, "HSE06-D3(BJ)": -2.23, "rev-vdW-DF2": -2.43, "RPBE": -2.01}, "agreement": "The slab's 3 methods with dispersion agree on the sign, and span 0.29 eV, or 12% of r²SCAN+rVV10's value. RPBE, without dispersion, has the same sign as r²SCAN+rVV10.", "zero_point_term_to_add_eV": {"r²SCAN+rVV10": 0.0}}, {"quantity": "reaction energy to the lowest product found, with no further reaction", "definition": "The energy of the same bond's splitting, to the lowest product of a separate search over sites and conformers, which a learned potential proposed and DFT relaxed. No path to that product was calculated. This case's series take this value. In it C141 is bonded to F144, F142, O122 and F143; F145 is bonded to Al138. The lowest product also has O79–Al135, O86–Al135 and O94–Al135 formed, which its energy includes. The path's own product is lower, but has reacted further.", "eV": {"r²SCAN+rVV10": -1.73, "HSE06-D3(BJ)": -1.56, "rev-vdW-DF2": -1.52, "RPBE": -0.85}, "agreement": "The slab's 3 methods with dispersion agree on the sign, and span 0.21 eV, or 12% of r²SCAN+rVV10's value. RPBE, without dispersion, has the same sign as r²SCAN+rVV10."}], "rate_constants": {"about": "log₁₀ of rates in s⁻¹ over one saddle at one site, by harmonic transition-state theory. Each takes its method's energies, and r²SCAN+rVV10's quantum vibrations of the atoms that the zero-point terms cover, with those under 50 cm⁻¹ raised to that. The spread is that of the methods with dispersion. It isn't the whole error, since tunnelling, other paths, anharmonic motion and the other atoms' entropy are left out. None is given where a barrier is too low for the theory, or from a molecule that the method binds by under 3kT. They haven't been checked against measurements, and aren't rates of growth or etching.", "tables": [{"of": "From the gas over the saddle. It's for a free site and an ideal gas at 1 Torr, and holds while adsorbed molecules mostly desorb again. None is given where they would mostly fill the site.", "rates": [{"celsius": 25, "log10_per_second": {"r²SCAN+rVV10": -19.8, "HSE06-D3(BJ)": -25.3, "rev-vdW-DF2": -20.9, "RPBE": -30.3}, "spread_in_decades": 5.5}, {"celsius": 250, "log10_per_second": {"r²SCAN+rVV10": -10.4, "HSE06-D3(BJ)": -13.5, "rev-vdW-DF2": -11.0, "RPBE": -16.4}, "spread_in_decades": 3.1}, {"celsius": 600, "log10_per_second": {"r²SCAN+rVV10": -5.2, "HSE06-D3(BJ)": -7.1, "rev-vdW-DF2": -5.6, "RPBE": -8.8}, "spread_in_decades": 1.9}]}, {"of": "From the path's start over the saddle. The molecule can desorb instead, so this doesn't rank gases by how readily they react.", "rates": [{"celsius": 25, "log10_per_second": {"r²SCAN+rVV10": -16.1, "HSE06-D3(BJ)": -19.6, "rev-vdW-DF2": -14.7, "RPBE": null}, "spread_in_decades": 4.9}, {"celsius": 250, "log10_per_second": {"r²SCAN+rVV10": -3.9, "HSE06-D3(BJ)": -5.9, "rev-vdW-DF2": -3.1, "RPBE": null}, "spread_in_decades": 2.8}, {"celsius": 600, "log10_per_second": {"r²SCAN+rVV10": 2.7, "HSE06-D3(BJ)": 1.4, "rev-vdW-DF2": 3.1, "RPBE": null}, "spread_in_decades": 1.7}]}, {"of": "Backwards from the path's end over the saddle.", "rates": [{"celsius": 25, "log10_per_second": {"r²SCAN+rVV10": -51.1, "HSE06-D3(BJ)": -51.7, "rev-vdW-DF2": -50.7, "RPBE": -53.0}, "spread_in_decades": 1.0}, {"celsius": 250, "log10_per_second": {"r²SCAN+rVV10": -23.8, "HSE06-D3(BJ)": -24.2, "rev-vdW-DF2": -23.6, "RPBE": -24.9}, "spread_in_decades": 0.6}, {"celsius": 600, "log10_per_second": {"r²SCAN+rVV10": -9.4, "HSE06-D3(BJ)": -9.6, "rev-vdW-DF2": -9.2, "RPBE": -10.0}, "spread_in_decades": 0.4}]}]}, "states": {"about": "All of these are r²SCAN+rVV10's, unless a key names another method. An atom's number is its place in the cell, and a bonded neighbour is any atom within about 1.3 times the sum of the covalent radii, which at a saddle can be a mere contact. Energies count from the surface before the step, with any arriving gas far away. An imaginary wavenumber is from DFT's curvature along a direction that the optimiser's model gave, so its size is a lower limit. Stiff vibrations are the harmonic ones above 1300 cm⁻¹, of the atoms around the reacting bonds alone. A slab's gap and edges are those of the whole thin slab at its k-points, surface states and underside included, so they aren't the material's own. Where a molecule has no bound empty level, its LUMO is a state of its box. The dipole is the whole cell's, and is positive where its positive end is on top.", "in_order": [{"state": "the surface before the step", "is": "a minimum", "bonded_neighbours_Å": {"O113": "Al134 1.69, Al109 1.80, Al99 1.89", "Al134": "O132 1.69, O113 1.69, O121 1.69"}, "bader_charges_e": {"O113": -1.71, "Al134": 2.55}, "gap_eV": {"r²SCAN+rVV10": 5.37, "HSE06-D3(BJ)": 6.18}, "band_edges_from_the_vacuum_eV": {"r²SCAN+rVV10": {"highest_filled": -6.65, "lowest_empty": -1.28}, "HSE06-D3(BJ)": {"highest_filled": -7.37, "lowest_empty": -1.19}}, "dipole_e_Å": 0.01}, {"state": "the arriving gas", "is": "a molecule of CF₄", "lengths_Å": {"F142–C141": 1.32}, "bonded_neighbours_Å": {"C141": "F143 1.32, F142 1.32, F145 1.32, F144 1.32", "F142": "C141 1.32"}, "bader_charges_e": {"C141": 2.66, "F142": -0.66}, "homo_lumo_gap_eV": {"r²SCAN+rVV10": 10.81, "HSE06-D3(BJ)": 11.9}}, {"state": "the path's start", "is": "a minimum", "energy_eV": -0.45, "lengths_Å": {"F142–C141": 1.4, "Al134–F142": 2.05, "O113–C141": 3.1}, "stiff_vibrations_per_cm": [1323], "bonded_neighbours_Å": {"O113": "Al134 1.70, Al109 1.79, Al99 1.88", "Al134": "O132 1.70, O121 1.70, O113 1.70, F142 2.05", "C141": "F144 1.30, F145 1.30, F143 1.31, F142 1.40", "F142": "C141 1.40, Al134 2.05"}, "bader_charges_e": {"O113": -1.71, "Al134": 2.58, "C141": 2.65, "F142": -0.69, "sum over the atoms from the gas": -0.02}, "gap_eV": {"r²SCAN+rVV10": 5.35, "HSE06-D3(BJ)": 6.15}, "dipole_e_Å": 0.27}, {"state": "the saddle", "is": "a saddle", "energy_eV": 1.23, "lengths_Å": {"F142–C141": 2.37, "Al134–F142": 1.7, "O113–C141": 2.64}, "imaginary_wavenumber_per_cm": 174, "stiff_vibrations_per_cm": [1503, 1585], "bonded_neighbours_Å": {"O113": "Al134 1.77, Al109 1.81, Al99 1.93", "Al134": "F142 1.70, O121 1.73, O132 1.73, O113 1.77", "C141": "F144 1.25, F145 1.25, F143 1.26", "F142": "Al134 1.70"}, "bader_charges_e": {"O113": -1.62, "Al134": 2.59, "C141": 2.62, "F142": -0.85, "sum over the atoms from the gas": -0.13}, "gap_eV": {"r²SCAN+rVV10": 1.17, "HSE06-D3(BJ)": 2.22}, "dipole_e_Å": 0.26, "other_bonds_since_the_reactants": "O80–Al136, O87–Al136 and O95–Al136 formed"}, {"state": "the path's end", "is": "a minimum", "energy_eV": -2.52, "lengths_Å": {"F142–C141": 2.77, "Al134–F142": 1.66, "O113–C141": 1.21}, "stiff_vibrations_per_cm": [1390, 1791], "bonded_neighbours_Å": {"O113": "C141 1.21, Al109 2.07", "Al134": "F142 1.66, O132 1.71, O121 1.73, O118 1.87", "C141": "O113 1.21, F144 1.28, F143 1.28", "F142": "Al134 1.66"}, "bader_charges_e": {"O113": -1.34, "Al134": 2.59, "C141": 2.59, "F142": -0.88, "sum over the atoms from the gas": -0.47}, "gap_eV": {"r²SCAN+rVV10": 4.38, "HSE06-D3(BJ)": 5.73}, "dipole_e_Å": -0.53, "other_bonds_since_the_reactants": "O118–Al134 and Al136–F145 formed, and Al99–O113, O113–Al134 and C141–F145 parted"}]}, "structures": {"about": "Positions in Å of the reacting groups and the atoms that hold them, with the vacuum along +z. The minima and saddles are r²SCAN+rVV10's. The slab is periodic in its plane, so two bonded atoms may be printed a cell apart.", "the path's start": "Al99 2.69 0.53 11.47; Al109 3.58 3.11 11.75; O113 2.46 2.01 12.61; O118 -2.01 3.56 12.63; O121 0.62 4.24 12.62; O132 -0.39 1.54 12.62; Al134 0.90 2.59 12.93; Al136 5.39 1.04 12.71; C141 2.18 2.10 15.69; F142 1.06 2.53 14.97; F143 1.86 2.24 16.96; F144 2.39 0.85 15.40; F145 3.18 2.86 15.38", "the saddle": "Al99 2.67 0.52 11.51; Al109 3.57 3.12 11.80; O113 2.44 2.02 12.70; O118 -2.01 3.56 12.62; O121 0.63 4.22 12.58; O132 -0.37 1.56 12.58; Al134 0.85 2.62 13.19; Al136 5.41 1.03 12.15; C141 3.09 1.53 15.20; F142 0.96 2.52 14.88; F143 2.85 2.23 16.23; F144 2.51 0.44 15.08; F145 4.24 1.69 14.74", "the path's end": "Al99 2.73 0.42 11.31; Al109 3.65 3.17 11.72; O113 2.53 2.13 13.13; O118 -1.90 3.61 12.79; O121 0.56 4.26 12.62; O132 -0.42 1.58 12.55; Al134 -0.27 3.01 13.47; Al136 5.38 1.04 13.20; C141 2.63 2.07 14.33; F142 0.09 2.86 15.08; F143 3.07 3.02 15.06; F144 2.25 1.06 15.02; F145 5.06 1.11 14.84"}, "notes_on_the_results": {"doubts": ["By the path's end, C141–F145 parted too. The search didn't ask for that, and the energies include it."]}, "run_times": ["search for the step's paths with the learned potential PET-MAD and D3(BJ) (145 atoms): 5,329 s on 16 vCPUs (AMD EPYC).", "starts for a second search with the learned potential PET-MAD and D3(BJ) (145 atoms): 327 s on 8 vCPUs (Intel Xeon).", "searches for saddles and their ends with a learned potential, and not DFT (145 atoms): 58 s on one shared H100.", "single points on a second search's paths with the learned potential PET-MAD and D3(BJ) (145 atoms): 128 s on 4 vCPUs (AMD EPYC).", "r²SCAN+rVV10 relaxation, with the learned potential PET-MAD choosing the steps, 8 runs (140 to 145 atoms): 48 to 277 s each on 16 vCPUs (AMD EPYC, AMD EPYC 9755, Intel Xeon, Intel Xeon 6975P-C).", "r²SCAN+rVV10 single point, with a search for lower electronic states, 11 runs (140 to 145 atoms): 54 to 149 s each on 16 vCPUs (AMD EPYC, AMD EPYC 9755, Intel Xeon, Intel Xeon 6975P-C).", "r²SCAN+rVV10 relaxation of a molecule in the DFT code, with the learned potential PET-MAD choosing the steps (5 atoms): 15 s on 8 vCPUs (AMD EPYC).", "r²SCAN+rVV10 single point of a molecule in the DFT code, with a search for lower electronic states (5 atoms): 16 s on 8 vCPUs (AMD EPYC).", "r²SCAN+rVV10 search for saddles and their ends in the DFT code, with the learned potential PET-MAD choosing the steps (145 atoms): 1,905 s on 16 vCPUs (Intel Xeon).", "rev-vdW-DF2 single point, with a search for lower electronic states, 2 runs (140 to 145 atoms): 41 to 83 s each on 16 vCPUs (AMD EPYC, AMD EPYC 9755).", "RPBE single point, with a search for lower electronic states, 2 runs (140 to 145 atoms): 31 to 48 s each on 16 vCPUs (AMD EPYC, AMD EPYC 9755).", "HSE06-D3(BJ) single point, with a search for lower electronic states (145 atoms): 24 s on one H100.", "ωB97M-V single point, with a search for lower electronic states (145 atoms): 30 s on one H100.", "rev-vdW-DF2 single point of a molecule in the DFT code, with a search for lower electronic states (5 atoms): 10 s on 8 vCPUs (AMD EPYC).", "RPBE single point of a molecule in the DFT code, with a search for lower electronic states (5 atoms): 5 s on 8 vCPUs (AMD EPYC).", "HSE06-D3(BJ) single point of a molecule in the DFT code, with a search for lower electronic states (5 atoms): 13 s on 8 vCPUs (AMD EPYC).", "HSE06-D3(BJ) single point, with a search for lower electronic states (140 atoms): 12 s on one H200.", "rev-vdW-DF2 single points on 3 structures in the DFT code, with a search for lower electronic states (145 atoms): 125 s on 16 vCPUs (AMD EPYC).", "RPBE single points on 3 structures in the DFT code, with a search for lower electronic states (145 atoms): 76 s on 16 vCPUs (AMD EPYC).", "HSE06-D3(BJ) single points on 3 structures in the DFT code, with a search for lower electronic states (145 atoms): 34 s on one H200.", "r²SCAN+rVV10 force constants by finite differences in the DFT code, 4 runs (140 to 145 atoms): 342 to 1,199 s each on 16 vCPUs (AMD EPYC, Intel Xeon).", "r²SCAN+rVV10 force constants by finite differences in the DFT code (5 atoms): 65 s on 8 vCPUs (AMD EPYC)."]}